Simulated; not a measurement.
{"formula": "Er7Au2Te2", "space_group": "C2/m", "property": "magnetic moments under pressure", "method": {"name": "r²SCAN, from cells of slightly less and more volume with the shape and atoms relaxed, at 0 K", "program": "our DFT code", "known_error": "In our tests of r²SCAN on three strongly magnetic metals, the net moment's fall with pressure was within 12% of the measured one in two of them, but three times too small in YFe₂, and in 29 crystals whose d ln m/d ln V was 1 or more, another meta-GGA found no magnetic order in half, and typically differed by a factor of two in the rest; none of those tests used our PAW files with 4f in the core."}, "notes": ["The values leave out spin–orbit coupling.", "The remaining notes are on the crystal's structure and ground state.", "Er is calculated as trivalent, with its 4f electrons held in the core, so their moment and levels are left out. Its PAW file is pslibrary's, regenerated with an added f projector that was set by agreement with VASP.", "The ground state's values with spin–orbit coupling are our DFT code's without it, plus the changes that VASP finds in r²SCAN, since our DFT code can't add it with our PAW files that hold 4f electrons in the core.", "r²SCAN can give a metal moments that are too large, or that the real one lacks, and can choose the wrong order."], "caution": "The crystal's structure or ground state is in some doubt; see the notes after the results.", "structure": {"cell": {"a": 17.945, "b": 3.992, "c": 17, "beta": 104.33}, "sites": [["Er", "2a", 0, 0, 0], ["Er", "2d", 0, 0.5, 0.5], ["Er", "4i", 0.0011, 0, 0.3335], ["Er", "4i", 0.1745, 0, 0.5286], ["Er", "4i", 0.1902, 0, 0.3201], ["Er", "4i", 0.221, 0, 0.8068], ["Er", "4i", 0.3379, 0, 0.0173], ["Er", "4i", 0.4261, 0, 0.8297], ["Au", "4i", 0.1698, 0, 0.1126], ["Au", "4i", 0.3832, 0, 0.6022], ["Te", "4i", 0.0662, 0, 0.8507], ["Te", "4i", 0.3656, 0, 0.3386]], "relaxed_in": "r²SCAN", "starting_structure": "a calculated one from the Materials Project"}, "values": {"log_moment_slope_with_log_volume": null, "hydrostatic_bulk_modulus_GPa": 66.4}, "ground_state": {"method": "r²SCAN", "program": "our DFT code", "energy_above_hull_meV_per_atom": 0, "magnetic_order_without_4f_moments": "ferromagnetic", "kind_of_order_is_decided_in_this_method": false}, "notes_on_the_results": {"notes": ["With 2% less and more volume (steps of 0.02 in ln V), and the shape and atoms relaxed, in the same magnetic order, the pressure changes by +1.39 and −1.27 GPa, which is a bulk modulus of 66.4 GPa. Each 1% of volume changes a by 0.29%, b by 0.40% and c by 0.32%, and the angles too.", "The remaining notes are on the crystal's structure and ground state.", "The magnetic order is undecided, since the lowest states are too close to rank with confidence."]}, "run_times": {"this_property": ["Our DFT code, r²SCAN relaxation in a fixed cell, 7 runs (22 atoms, 160 k-points, spin-polarised): from 2.5 min (4 steps) to 11 min (5 steps) on 16 vCPUs, summing to 52 min."]}}